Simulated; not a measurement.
{"formula": "CsCaCuF6", "space_group": "Imma", "property": "altermagnetism and spin splitting", "method": {"name": "r²SCAN", "program": "dft", "known_error": "Its classing of a given order agreed with a second analysis for all 137 antiferromagnets in our tests, and r²SCAN overstated the largest splitting by 40% in the one metal that we set against photoemission (Yang et al., arXiv:2405.12575)."}, "notes": ["The remaining notes are on the crystal's structure and ground state.", "r²SCAN can choose the wrong magnetic order, or give one to a crystal that really has none."], "caution": "The crystal's structure or ground state is in some doubt; see the notes after the results.", "values": {"is_altermagnet": true, "largest_spin_moment_within_a_sphere_μB": 1.16, "wave_type": "d", "mean_splitting_in_the_top_1_eV_of_filled_states_eV": 0.02, "mean_splitting_in_the_bottom_1_eV_of_empty_states_eV": 0.012, "largest_splitting_in_those_filled_states_eV": 0.208, "is_clearly_below_other_sorts_of_order": true, "best_other_order_less_best_altermagnet_meV_per_magnetic_atom": 3.3}, "structure": {"cell": {"a": 7.486, "b": 7.795, "c": 10.149}, "sites": [["Cs", "4e", 0, 0.25, 0.6026], ["Ca", "4a", 0, 0, 0], ["Cu", "4c", 0.25, 0.25, 0.25], ["F", "4e", 0, 0.25, 0.2358], ["F", "4e", 0, 0.25, 0.8996], ["F", "16j", 0.2517, 0.0799, 0.1191]], "relaxed_in": "r²SCAN", "starting_structure": "a calculated one from the Alexandria database"}, "ground_state": {"method": "r²SCAN", "program": "dft", "energy_above_hull_meV_per_atom": 5, "magnetic_order": "antiferromagnetic"}, "notes_on_the_results": {"notes": ["In the calculated order, spins are opposed in all of the Cu–Cu pairs at 3.74 Å. The real crystal's pattern can be another.", "It is an altermagnet, of d-wave type. No translation or inversion takes one spin's atoms to the other's, but a twofold rotation does. So the two spins' bands are split, with a sign that changes across two surfaces through Γ. Of the orders that were searched, the best that isn't an altermagnet lies 6.6 meV per Cu higher. That compares the best order of each sort on the structure and k-points of the search's rougher runs, and so leaves out what each gains by relaxing. An order that alternates from cell to cell is no altermagnet. For each of the 4 distinct ways to double the cell, the one that is most like this order was also run, with no atom moved from this order's own relaxed structure. The lowest of those, which alternates across the (011) planes, lies 3.3 meV per Cu higher. The energy that is given for the best other order counts the lowest of the doubled cells too.", "The splittings leave out spin–orbit coupling, and are between each band and the same band of the other spin at its k-point. A mean splitting is over a mesh of 251 k-points that is skewed to keep off the planes where symmetry allows no splitting. The largest splitting found in the top 1 eV of the filled states is 0.21 eV, between −1.06 and −0.85 eV from the valence top, at a point near k = (0.5, 0.08, 0.5). Bands are paired in order of energy, which understates a splitting where they cross. Here k is in the reciprocal axes of the conventional cell.", "The remaining notes are on the crystal's structure and ground state.", "Without a U, the gap in r²SCAN of a compound with moments on an open d shell can be several times too narrow."]}, "run_times": {"this_property": ["r²SCAN single point with band energies (18 atoms, 5×5×5 k-mesh, bands at 125 k-points, spin-polarised): 59 s on 16 vCPUs (Intel Xeon).", "r²SCAN single point, 5 runs (spin-polarised): from 19 s (18 atoms, 4×4×4 k-mesh) to 39 s (36 atoms, 32 k-points) on 16 vCPUs (Intel Xeon), summing to 2.5 min.", "Together these used 55 vCPU-minutes."]}}